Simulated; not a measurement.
{"formula": "La2Pd2In", "space_group": "P4/mbm", "property": "optical response and colour of a metal", "method": {"name": "r²SCAN", "program": "dft", "known_error": "In our tests on 21 metals, its reflectance near 633 nm missed the measured one by 4 percentage points in the median, but by 19 to 28 in copper, TiN and AuAl₂, and in an earlier test by 38 in VN."}, "notes": ["The spectrum is that of independent particles, without local fields or spin–orbit coupling. The free electrons' damping isn't calculated, but taken as 0.1 eV. The transitions between bands are smeared by 0.1 eV, and their lifetimes, which would smooth peaks and dips, are left out.", "A reflectance is a flat surface's at normal incidence, and the colour is that of its mirror reflection in daylight. They and ε are means over polarisations. The film is free-standing and has that mean ε, and the sunlight is AM1.5G. The sphere is far smaller than the wavelength, and a value for a range is a mean over photon energy.", "r²SCAN misplaces the f levels of La, so the transitions from or to them are unreliable.", "The lowest plasmon is taken as the first energy at which ε₁ rises through zero with an ε₂ under 2, or under 5 if that zero is sharp. The strongest peak of energy loss can lie far higher. Over 8 eV ε₁ often grazes zero, so the plasmon can be many eV wide, and another zero could have counted. Its energy hasn't been tested against measurement."], "caution": "The crystal's structure or ground state is in some doubt; see the notes after the results.", "values": {"unscreened_plasma_energy_of_free_electrons_eV": 3.46, "least_unscreened_plasma_energy_over_polarisations_eV": 3.33, "polarisation_of_plasmon_and_onset": "along c", "lowest_plasmon_eV": 10.79, "interband_onset_eV": null, "reflectance_percent": {"450 nm": 45, "550 nm": 47, "633 nm": 50, "650 nm": 51}, "permittivity_at_633_nm": {"ε1": -2.0, "ε2": 14}, "interband_ε2": {"0.5 eV": 71, "0.75 eV": 55, "1 eV": 29, "1.25 eV": 21, "1.5 eV": 19, "2 eV": 13, "3 eV": 12, "5 eV": 7.4}, "plasmonic_quality_−ε1/ε2_at_633_nm": 0.15, "colour_CIELAB": {"L*": 74, "a*": 3, "b*": 3, "C*": 4}, "sunlight_absorbed_by_an_opaque_piece_percent": 43, "daylight_through_a_10_nm_film_percent": 34, "width_of_hyperbolic_range_eV": 0.0, "absorption_of_a_small_sphere_in_water_um2_per_um3": {"400 to 700 nm": 19, "700 to 1350 nm": 6.9}, "mean_interband_ε2_from_800_to_2500_nm": 37}, "structure": {"cell": {"a": 7.924, "c": 3.959}, "sites": [["La", "4g", 0.1768, 0.6768, 0], ["Pd", "4h", 0.3725, 0.8725, 0.5], ["In", "2b", 0, 0, 0.5]], "relaxed_in": "r²SCAN", "starting_structure": "a calculated one from the Materials Project"}, "ground_state": {"method": "r²SCAN", "program": "dft", "energy_above_hull_meV_per_atom": 0, "magnetic_order": "none"}, "notes_on_the_results": {"notes": ["The free electrons' plasma energy is 3.46 eV (3.3 across c and 3.7 along c). The plasmon is given for light polarised along c, where the crystal conducts best. That polarisation's ε₁ first rises through zero at 1.81 eV, but with an ε₂ of 12 that is too damped to count as a plasmon. The lowest zero that is sharp, or has little loss, is the plasmon at 10.79 eV.", "For light polarised along c, the ε₂ of the transitions between bands is already over 1 at 0.3 eV, the lowest energy that is looked at, so no onset is given. A clear window, in which it stays under 1 just above the plasmon, is looked for only where the plasmon lies under 5 eV.", "At 633 nm, by axis, ε is −4.3 + 15i across c and 2.6 + 11i along c. Depending on the polarisation, it reflects 55% across c and 41% along c, a contrast of 15 points by the unrounded values.", "The absorption of a small sphere of it in water has no strong, clear peak between 0.5 and 5 eV, but rises to 67 μm² per μm³ by 5 eV. The sphere's plasmon needs ε₁ near −3.5 and a small ε₂.", "From 1.81 eV to 2.47 eV, ε₁ is negative for one polarisation and positive for another, and that is the widest of several such stretches. But to count as hyperbolic it has to be larger in size than ε₂ in both, and no such range is 0.05 eV wide. Within that stretch it comes nearest at 2.12 eV, where ε is −4.0 + 13i across c and 4.8 + 12i along c.", "The remaining notes are on the crystal's structure and ground state.", "Learned potentials relaxed some other structures of this formula and put them higher, and DFT didn't calculate them, so one may still be lower."]}, "run_times": {"this_property": ["r²SCAN single point with independent-particle optics (10 atoms, 224 k-points, 137 empty bands): 65 min on 4 vCPUs (AMD EPYC)."]}}